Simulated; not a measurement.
{"formula": "Y2MgFe2", "space_group": "P4/mbm", "property": "optical response and colour of a metal", "method": {"name": "r²SCAN", "program": "dft", "known_error": "In our tests on 21 metals, its reflectance near 633 nm missed the measured one by 4 percentage points in the median, but by 19 to 28 in copper, TiN and AuAl₂, and in an earlier test by 38 in VN."}, "notes": ["The spectrum is that of independent particles, without local fields or spin–orbit coupling. The free electrons' damping isn't calculated, but taken as 0.1 eV. The transitions between bands are smeared by 0.1 eV, and their lifetimes, which would smooth peaks and dips, are left out.", "A reflectance is a flat surface's at normal incidence, and the colour is that of its mirror reflection in daylight. They and ε are means over polarisations. The film is free-standing and has that mean ε, and the sunlight is AM1.5G. The sphere is far smaller than the wavelength, and a value for a range is a mean over photon energy.", "These are the figures of the magnetic order that is given, and can change much with that order. The plasma energy and colour can be far off if the moments are false.", "The lowest plasmon is taken as the first energy at which ε₁ rises through zero with an ε₂ under 2, or under 5 if that zero is sharp. The strongest peak of energy loss can lie far higher. Over 8 eV ε₁ often grazes zero, so the plasmon can be many eV wide, and another zero could have counted. Its energy hasn't been tested against measurement.", "The remaining notes are on the crystal's structure and ground state.", "r²SCAN puts the magnetic metals Cr, Fe and Co too low in energy beside many of their compounds, so one that has been made can seem unstable, most of all where that element is among its competing phases.", "r²SCAN can give a metal moments that are too large, or that the real one lacks, and can choose the wrong order."], "values": {"unscreened_plasma_energy_of_free_electrons_eV": 2.94, "polarisation_of_plasmon_and_onset": "none, as they are those of the mean ε", "lowest_plasmon_eV": 12.9, "interband_onset_eV": null, "reflectance_percent": {"450 nm": 54, "550 nm": 53, "633 nm": 57, "650 nm": 58}, "permittivity_at_633_nm": {"ε1": -4.4, "ε2": 17}, "interband_ε2": {"0.5 eV": 58, "0.75 eV": 42, "1 eV": 30, "1.25 eV": 31, "1.5 eV": 28, "2 eV": 17, "3 eV": 11, "5 eV": 4.3}, "plasmonic_quality_−ε1/ε2_at_633_nm": 0.26, "colour_CIELAB": {"L*": 78, "a*": 2, "b*": 0, "C*": 2}, "sunlight_absorbed_by_an_opaque_piece_percent": 42, "daylight_through_a_10_nm_film_percent": 27, "width_of_hyperbolic_range_eV": 0.0, "absorption_of_a_small_sphere_in_water_um2_per_um3": {"400 to 700 nm": 18, "700 to 1350 nm": 5.2}, "mean_interband_ε2_from_800_to_2500_nm": 36}, "structure": {"cell": {"a": 7.419, "c": 3.981}, "sites": [["Y", "4g", 0.1741, 0.6741, 0], ["Mg", "2b", 0, 0, 0.5], ["Fe", "4h", 0.3875, 0.8875, 0.5]], "relaxed_in": "r²SCAN", "starting_structure": "a calculated one from the Alexandria database"}, "ground_state": {"method": "r²SCAN", "program": "dft", "energy_above_hull_meV_per_atom": 114, "magnetic_order": "ferromagnetic"}, "notes_on_the_results": {"notes": ["The free electrons' plasma energy is 2.94 eV (2.9 across c and 3.0 along c). The mean ε₁ first rises through zero at 0.39 eV, but with an ε₂ of 63 that is too damped to count as a plasmon. The lowest zero that is sharp, or has little loss, is the plasmon at 12.90 eV.", "Up to 8 eV, the mean ε₂ of the transitions between bands has a local peak of 59 at 0.5 eV. It is already over 1 at 0.3 eV, the lowest energy that is looked at, so no onset is given. A clear window, in which it stays under 1 just above the plasmon, is looked for only where the plasmon lies under 5 eV.", "At 633 nm, by axis, ε is −7.5 + 18i across c and 1.7 + 16i along c. Depending on the polarisation, it reflects 61% across c and 48% along c, a contrast of 13 points.", "The absorption of a small sphere of it in water has no strong, clear peak between 0.5 and 5 eV, but rises to 103 μm² per μm³ by 5 eV. The sphere's plasmon needs ε₁ near −3.5 and a small ε₂.", "From 1.84 eV to 2.19 eV, ε₁ is negative for one polarisation and positive for another, and that is the widest of several such stretches. But to count as hyperbolic it has to be larger in size than ε₂ in both, and no such range is 0.05 eV wide. Within that stretch it comes nearest at 2.00 eV, where ε is −7.0 + 17i across c and 2.1 + 16i along c."]}, "run_times": {"this_property": ["r²SCAN single point with independent-particle optics (10 atoms, 400 k-points, 200-point k-mesh for the optics, 173 bands, k·p interpolation between the k-points, spin-polarised): 1.9 min on 16 vCPUs (Intel Xeon)."]}}